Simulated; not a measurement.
{"material": "amorphous Zr₀.₈Lu₀.₂O₁.₉ on GaN", "family": "amorphous insulators on GaN and silicon carbide", "design": {"channel": "GaN", "host": "Zr", "guest": "Lu", "share": 0.2, "nitrogen": 0}, "what": "one cell of amorphous Zr₀.₈Lu₀.₂O₁.₉", "formula": "Lu6Zr24O57", "method": "Quenched from the melt with the learned potential PET-MAD, which also gave the vibrations, and relaxed with its cell in r²SCAN (our DFT code). The gap with vibrations is from one snapshot, so its difference from the gap at rest is noisy. A gap is at Γ. It passes over one filled level for every 20 anions, and up to as many empty ones that are spread over fewer than ten atoms. The optical permittivity is from r²SCAN in VASP.", "check_against_measurements": {"summary": "Barriers for holes were compared with 18 photoemission values from three groups, mostly of simple oxides on GaN. A change of insulator within one group's values was 0.63 eV off, against 1.03 eV for predicting no change, but among the metal oxides alone it was hardly better than predicting no change. Barriers for electrons failed the same check (1.6 eV off, no better than no change), and oxynitrides, the interface's own dipole and the other properties are unchecked.", "properties": {"barrier for holes": {"bar": "missed, with an error in a change of 0.63 eV, where 0.5 was allowed and predicting no change gives 1.03", "least_change_taken_as_resolved": "0.65 eV"}}, "failed": {"barrier for electrons": "an error in a change of 1.63 eV, against a bar of 0.50 and 1.60 for predicting no change"}}, "known_limit": "Against 12 measured cases on GaN and SiC, ten of this method's conduction edges were within about 0.8 eV, as often high as low. MgO's was about 3 eV too low, and that of an oxide of Al and Ti 1.5 eV too high. So a change in the barrier for electrons between insulators was no better than predicting none.", "caveats": ["By our own rule, a cell is partly crystallised if its cations' strongest Bragg peak is over half a perfect crystal's. Glassy ones have 0.15 to 0.4 of it, and some lie between.", "The hybrid's gaps of these glasses can miss those of real films by about 2 eV either way. Silica's is 9.9 eV against a measured 8.9 (Afanas'ev and Stesmans, 2000), and MgO's barriers on GaN are 2.3 eV for holes and 0.1 for electrons, against a measured 1.2 and 2.8 (Supardan and colleagues, 2019)."], "quench_ps": 14.1, "partly_crystallised": false, "density_g_cm3": 6.271, "optical_permittivity_zz": 4.402, "gap_ev": {"r2scan": 4.25, "hse06": 5.365, "dielectric_dependent_pbe0": 5.915, "dielectric_dependent_pbe0_with_vibrations": 5.875}, "cations": {"Lu": {"anions_around": 7.333, "median_bond_angstrom": 2.305}, "Zr": {"anions_around": 6.625, "median_bond_angstrom": 2.134}}, "largest_force_left_ev_angstrom": 0.044, "structure_from_learned_potential": {"lattice_angstrom": [[10.358, 0.0, 0.0], [0.0, 10.358, 0.0], [0.0, 0.0, 10.358]], "sites_fractional": [["O", 0.2687, 0.7317, 0.8388], ["O", 0.3698, 0.0884, 0.4153], ["O", 0.454, 0.3182, 0.1692], ["Zr", 0.4371, 0.4015, 0.6159], ["O", 0.6594, 0.3345, 0.3229], ["Zr", 0.8701, 0.6519, 0.7072], ["O", 0.9018, 0.4975, 0.5779], ["O", 0.7795, 0.7802, 0.8505], ["O", 0.6069, 0.5644, 0.4327], ["Zr", 0.9908, 0.1222, 0.3225], ["O", 0.9326, 0.2058, 0.1529], ["O", 0.9397, 0.7144, 0.3962], ["O", 0.8055, 0.5347, 0.8432], ["Zr", 0.2893, 0.711, 0.3601], ["O", 0.6304, 0.8201, 0.3877], ["Zr", 0.7461, 0.342, 0.5119], ["O", 0.9078, 0.5835, 0.075], ["O", 0.1056, 0.3659, 0.3472], ["Zr", 0.3885, 0.012, 0.6118], ["Zr", 0.5429, 0.7254, 0.5586], ["O", 0.7134, 0.0505, 0.8778], ["O", 0.8003, 0.7956, 0.1761], ["O", 0.1107, 0.1032, 0.4801], ["O", 0.8595, 0.4805, 0.3305], ["O", 0.5193, 0.7197, 0.7528], ["Zr", 0.8744, 0.1032, 0.7866], ["O", 0.5145, 0.2743, 0.8571], ["Lu", 0.2745, 0.99, 0.2185], ["O", 0.914, 0.9538, 0.3732], ["O", 0.999, 0.0037, 0.9099], ["O", 0.0811, 0.7797, 0.027], ["Zr", 0.8843, 0.3958, 0.1508], ["O", 0.1608, 0.8651, 0.3454], ["Zr", 0.2148, 0.6191, 0.683], ["O", 0.3952, 0.8185, 0.2366], ["O", 0.3209, 0.2238, 0.6464], ["O", 0.058, 0.9954, 0.1684], ["O", 0.6175, 0.436, 0.6554], ["Zr", 0.0005, 0.8104, 0.2189], ["O", 0.2574, 0.2596, 0.9677], ["O", 0.2927, 0.5502, 0.0326], ["Zr", 0.2303, 0.2528, 0.4594], ["Zr", 0.4299, 0.6341, 0.9151], ["Zr", 0.7569, 0.674, 0.3515], ["O", 0.4418, 0.0107, 0.8184], ["O", 0.4648, 0.0618, 0.1366], ["O", 0.6594, 0.0537, 0.2936], ["Lu", 0.7327, 0.0115, 0.4836], ["Zr", 0.1492, 0.8915, 0.8641], ["O", 0.582, 0.933, 0.6243], ["Zr", 0.7385, 0.6541, 0.9989], ["Zr", 0.6823, 0.369, 0.8478], ["Lu", 0.1778, 0.3372, 0.7854], ["O", 0.5841, 0.5297, 0.9453], ["O", 0.0702, 0.3966, 0.0721], ["Zr", 0.4178, 0.1465, 0.9625], ["O", 0.6061, 0.1909, 0.5166], ["Lu", 0.2546, 0.3892, 0.175], ["Zr", 0.6137, 0.8951, 0.8223], ["O", 0.5603, 0.7897, 0.9944], ["Zr", 0.5355, 0.4762, 0.265], ["Lu", 0.0551, 0.8939, 0.5352], ["Zr", 0.1016, 0.5876, 0.0064], ["Zr", 0.0852, 0.1536, 0.0285], ["O", 0.8586, 0.2029, 0.4445], ["O", 0.3574, 0.5461, 0.2818], ["O", 0.1485, 0.6741, 0.5092], ["Zr", 0.5247, 0.1852, 0.317], ["O", 0.0395, 0.761, 0.7168], ["Zr", 0.0317, 0.5275, 0.4303], ["O", 0.1994, 0.1862, 0.227], ["O", 0.3771, 0.8354, 0.5154], ["O", 0.6522, 0.6053, 0.1833], ["O", 0.407, 0.3455, 0.4244], ["Lu", 0.588, 0.887, 0.1917], ["O", 0.8875, 0.9903, 0.6356], ["O", 0.7511, 0.3503, 0.0277], ["O", 0.349, 0.4874, 0.7766], ["O", 0.2099, 0.9602, 0.6838], ["O", 0.0923, 0.5276, 0.8173], ["O", 0.7909, 0.2671, 0.7118], ["O", 0.3853, 0.5916, 0.5553], ["O", 0.2432, 0.0142, 0.9934], ["O", 0.7472, 0.7202, 0.5793], ["O", 0.1192, 0.632, 0.2446], ["O", 0.1765, 0.4225, 0.5837], ["O", 0.0195, 0.2322, 0.854]]}, "structure_after_r2scan": {"lattice_angstrom": [[10.621, -0.083, -0.013], [-0.083, 10.281, -0.267], [-0.013, -0.267, 10.075]], "sites_fractional": [["O", 0.276, 0.7383, 0.8374], ["O", 0.3585, 0.0788, 0.4157], ["O", 0.4641, 0.3039, 0.1386], ["Zr", 0.4438, 0.3953, 0.5934], ["O", 0.6516, 0.3189, 0.3102], ["Zr", 0.8679, 0.6679, 0.7204], ["O", 0.8811, 0.5227, 0.5688], ["O", 0.7715, 0.7905, 0.8527], ["O", 0.6237, 0.5313, 0.4447], ["Zr", 0.9606, 0.1314, 0.3291], ["O", 0.9287, 0.2118, 0.1455], ["O", 0.9527, 0.6976, 0.3696], ["O", 0.8123, 0.5448, 0.8578], ["Zr", 0.2976, 0.693, 0.3527], ["O", 0.634, 0.7977, 0.3901], ["Zr", 0.7301, 0.3515, 0.5136], ["O", 0.9277, 0.6104, 0.0935], ["O", 0.049, 0.3179, 0.3761], ["Zr", 0.3838, 0.012, 0.6128], ["Zr", 0.5389, 0.7213, 0.556], ["O", 0.7187, 0.0587, 0.8769], ["O", 0.7971, 0.835, 0.1344], ["O", 0.1043, 0.0824, 0.4556], ["O", 0.8587, 0.4621, 0.3312], ["O", 0.5232, 0.719, 0.7528], ["Zr", 0.8797, 0.1109, 0.7901], ["O", 0.5226, 0.2684, 0.8655], ["Lu", 0.2618, 0.9832, 0.2242], ["O", 0.903, 0.9405, 0.3702], ["O", 0.0033, 0.01, 0.9117], ["O", 0.0969, 0.7847, 0.0325], ["Zr", 0.8975, 0.4058, 0.1445], ["O", 0.1561, 0.834, 0.3237], ["Zr", 0.2251, 0.6177, 0.6781], ["O", 0.3856, 0.8144, 0.2317], ["O", 0.3145, 0.2284, 0.6372], ["O", 0.0509, 0.0086, 0.1778], ["O", 0.6125, 0.4527, 0.6769], ["Zr", 0.9753, 0.8226, 0.202], ["O", 0.2619, 0.2683, 0.965], ["O", 0.2907, 0.559, 0.0267], ["Zr", 0.2167, 0.2429, 0.4461], ["Zr", 0.4332, 0.6392, 0.916], ["Zr", 0.7702, 0.6493, 0.3921], ["O", 0.4398, 0.0128, 0.824], ["O", 0.4604, 0.0527, 0.1438], ["O", 0.6306, 0.0442, 0.3292], ["Lu", 0.7361, 0.9808, 0.4922], ["Zr", 0.1487, 0.8944, 0.8636], ["O", 0.5761, 0.9372, 0.6263], ["Zr", 0.7445, 0.6713, 0.0108], ["Zr", 0.675, 0.3751, 0.85], ["Lu", 0.1882, 0.3359, 0.7815], ["O", 0.5781, 0.5358, 0.9787], ["O", 0.0794, 0.4014, 0.0689], ["Zr", 0.4157, 0.1553, 0.9779], ["O", 0.5635, 0.2438, 0.5282], ["Lu", 0.2801, 0.4015, 0.1713], ["Zr", 0.6089, 0.9064, 0.8296], ["O", 0.5587, 0.7946, 0.9968], ["Zr", 0.5776, 0.4628, 0.2058], ["Lu", 0.0576, 0.885, 0.5222], ["Zr", 0.1073, 0.5888, 0.9988], ["Zr", 0.092, 0.1636, 0.0353], ["O", 0.8209, 0.1848, 0.4558], ["O", 0.4204, 0.554, 0.2535], ["O", 0.1501, 0.678, 0.5131], ["Zr", 0.5078, 0.1853, 0.314], ["O", 0.0367, 0.766, 0.7262], ["Zr", 0.0389, 0.5129, 0.4342], ["O", 0.2148, 0.2015, 0.2237], ["O", 0.3796, 0.8279, 0.5146], ["O", 0.6891, 0.6237, 0.2015], ["O", 0.3761, 0.3418, 0.3962], ["Lu", 0.577, 0.8782, 0.2039], ["O", 0.8978, 0.9906, 0.6372], ["O", 0.7392, 0.3793, 0.0498], ["O", 0.3567, 0.489, 0.7671], ["O", 0.2102, 0.9603, 0.6784], ["O", 0.0991, 0.528, 0.809], ["O", 0.7872, 0.2739, 0.7167], ["O", 0.3859, 0.5865, 0.5363], ["O", 0.2407, 0.0225, 0.9993], ["O", 0.751, 0.7434, 0.5844], ["O", 0.1662, 0.5493, 0.2833], ["O", 0.1698, 0.4254, 0.5738], ["O", 0.0283, 0.2372, 0.8507]]}, "run_times": ["r²SCAN and HSE06 on the channel's crystal in our DFT code (4 atoms): 11 s on 16 vCPUs (Intel Xeon).", "melt, quench and vibrations of the glass with PET-MAD, 6 runs (87 atoms): 1,240 to 1,305 s each on 4 vCPUs (AMD EPYC).", "r²SCAN relaxation of the glass in our DFT code, 6 runs (87 atoms): 275 to 957 s each on 16 vCPUs (Intel Xeon).", "levels of the glass in our DFT code, once with HSE06 and twice with dielectric-dependent PBE0, 6 runs (87 atoms): 251 to 501 s each on 16 vCPUs (Intel Xeon).", "melt and quench of the insulator on the channel with PET-MAD, 10 runs (293 atoms): 653 to 1,608 s each on 16 vCPUs (AMD EPYC, Intel Xeon).", "r²SCAN relaxation of the stack in our DFT code, 10 runs (383 atoms): 479 to 1,152 s each on 16 vCPUs (Intel Xeon)."]}